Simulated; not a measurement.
{"formula": "MgIn2Se4", "space_group": "R-3m", "property": "Raman spectrum", "method": {"name": "harmonic modes at Γ, from force constants by displacements in r²SCAN+rVV10, and Born charges and Raman tensors by perturbation theory in r²SCAN, with Placzek's formula for a powder's areas at 532 nm and 300 K, off resonance", "program": "The DFT code, with our own scripts for the modes, their symmetries and their areas", "known_error": "In our tests on 40 insulators, half of 110 measured Raman lines were met within 1.4%, and nine in ten within 7%; the line of largest area was the one that is measured strongest in 8 of 10 crystals (whose spectra we took from memory), and no efficiency was set against a measured one."}, "notes": ["Strongest means of largest area. Widths aren't calculated, and a narrow line may stand taller.", "Only a few kinds of bond are examined in naming a mode's motion, so it may also stretch others."], "caution": "Some of these results are doubtful; see the notes after them.", "structure": {"cell": {"a": 4.067, "c": 39.796}, "sites": [["Mg", "3a", 0, 0, 0], ["In", "6c", 0, 0, 0.2366], ["Se", "6c", 0, 0, 0.1273], ["Se", "6c", 0, 0, 0.2994]], "relaxed_in": "r²SCAN+rVV10", "starting_structure": "a calculated one from the Materials Project"}, "values": {"lines_allowed_by_symmetry": 6, "strongest_line_cm-1": 76, "strongest_line_percent_of_area": 42, "strongest_line_efficiency_1e-9_per_cm_per_sr": 4300, "total_efficiency_1e-9_per_cm_per_sr": 10000, "lines": [{"frequency_cm-1": 27, "symmetry": "Eg", "area_percent_of_strongest": null, "kinetic_energy_and_motion": "In 62%, Se 38%"}, {"frequency_cm-1": 76, "symmetry": "A1g", "area_percent_of_strongest": 100, "kinetic_energy_and_motion": "Se 56%, In 44%"}, {"frequency_cm-1": 97, "symmetry": "Eg", "area_percent_of_strongest": 54, "kinetic_energy_and_motion": "Se 99%"}, {"frequency_cm-1": 173, "symmetry": "Eg", "area_percent_of_strongest": 8, "kinetic_energy_and_motion": "Se 63%, In 37%; stretches In–Se"}, {"frequency_cm-1": 182, "symmetry": "A1g", "area_percent_of_strongest": 57, "kinetic_energy_and_motion": "Se 85%, In 15%"}, {"frequency_cm-1": 273, "symmetry": "A1g", "area_percent_of_strongest": 19, "kinetic_energy_and_motion": "Se 59%, In 41%; stretches In–Se"}], "optical_modes_by_where_symmetry_allows_them": {"Raman": "3A1g + 3Eg", "infrared": "3A2u + 3Eu"}, "mean_electronic_permittivity": 6.34}, "ground_state": {"method": "r²SCAN+rVV10", "program": "dft", "energy_above_hull_meV_per_atom": 0, "magnetic_order": "none"}, "notes_on_the_results": {"notes": ["Its lines under 50 cm⁻¹ aren't counted among the strongest, in the shares or in the efficiencies. They lie close to the laser's own line, and their areas go nearly as the inverse square of an unsure frequency. As calculated, and in percent of the strongest line above 50 cm⁻¹, the area is 35 at 27 cm⁻¹.", "In the vibration at 76 cm⁻¹, with the largest move of an atom taken as 0.1 Å, the first-order changes of length include +0.01 to +0.02 Å for In–Se (2.50 to 2.64 Å long, and changing most at 2.50) and +0.03 Å for Mg–Se (2.71 Å long).", "For the three strongest lines above 50 cm⁻¹, the sites with at least 15% of the kinetic energy are: In (44%), Se1 (40%) and Se2 (16%) in the A1g line at 76 cm⁻¹; Se1 (55%), Se2 (29%) and In (15%) in the A1g line at 182 cm⁻¹; Se2 (99%) in the Eg line at 97 cm⁻¹. An element's sites are numbered in the structure's order.", "With a least direct gap of only 0.86 eV in r²SCAN+rVV10, the Raman strengths are rough, and in our test a gap of 1.2 eV gave ZnO the wrong strongest line. They grow fast as a gap narrows, so any error in the gap shows in them, and a laser of 2.33 eV that is near the real gap, or above it, gives other strengths, by resonance.", "A separate calculation of its harmonic spectrum, by frozen waves, found no imaginary mode at its own wavevectors.", "The remaining notes are on the crystal's structure and ground state.", "At its size, the gap in r²SCAN+rVV10 is typically 20 to 40% too narrow, by our tests, and can be under half the real one."]}, "run_times": {"this_property": ["r²SCAN+rVV10 finite-difference Γ-point phonons with their ground state (7 atoms, 128 k-points): 26 s on 16 vCPUs (AMD EPYC).", "r²SCAN DFPT permittivity and Born charges with their ground state (7 atoms, 128 k-points, 432-point k-mesh for the density and further k-points of its own for the field's response): 46 s on 16 vCPUs (AMD EPYC).", "r²SCAN DFPT Raman tensors and χ⁽²⁾ with their ground state (7 atoms, 64 k-points, 1,024-point k-mesh for the density and further k-points of its own for the field's response): 9.1 min on 16 vCPUs (Intel Xeon).", "Together these used 2.8 vCPU-hours."]}}